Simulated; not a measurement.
{"property": "XPS core-level shifts at a defect", "host": "wurtzite GaN", "formula": "GaN", "space_group": "P6_3mc", "defect": "Cd on a site of Ga next to O on a site of N", "symbol": "Cd_Ga–O_N(0)", "charge": 0, "series": ["Core-level shifts of O in wurtzite GaN", "Core-level shifts of Cd in wurtzite GaN", "Core-level shifts of the host's atoms around a guest on a site of Ga next to O on a site of N in wurtzite GaN"], "method": "Every value is calculated by DFT, and not measured, in the plane-wave PAW program VASP 6.6.1. The cell has 156 sites, on a lattice from r²SCAN in our DFT code, with one mean-value k-point, a cutoff of 410 eV, a finer grid for the density than usual and the PAW files Cd, Ga_d_GW, N and O. The start is the lowest state of this charge in an earlier search of many sites, shapes and spins, in r²SCAN and HSE06. Its relaxation is in the meta-GGA r²SCAN, as a closed shell. That state's bonds, charges and core levels are used to choose at most three atoms, within 5.5 Å of the defect. On that structure, r²SCAN, the screened hybrid HSE06 and the GGA PBEsol give each one's binding energy as the difference of two total energies (ΔSCF), without and with a whole core hole. Its electron leaves the cell, the valence electrons relax, and the atoms and the other core electrons are held. The hole has no spin, and there is no spin–orbit coupling. Such an energy holds a constant of the PAW file, so only its shift is given, from a reference in the same supercell. Our own code aligns each cell with the perfect one by its far atoms' core levels, and takes out the potential of a charged defect's images, as Kumagai and Oba's point charges (Phys. Rev. B 89, 195205) in the crystal's calculated static permittivity. Bader charges are from critic2, with the smooth valence density summed in the whole density's basins, so they can differ from all-electron ones. The warm-ups start from neutral atoms' density, which in a charged cell draws a harmless warning from VASP's mixer (BRMIX).", "definitions": "A positive shift is to a higher binding energy. It's that between two peaks of one sample, with one Fermi level, in the limit of few defects. A defect that moves the Fermi level also moves all the peaks together, which isn't counted. A charged defect's own potential is counted, with no screening by free carriers or by a nearby defect of the other sign. The initial-state part is from the Kohn–Sham core level in the ground state, and the screening part is the rest, which is negative where the electrons screen the hole better than at the reference. The final state is the one that an SCF with a closed shell reached, and there are no satellites, widths or intensities. Few atoms lie beside a dilute defect, so a shift doesn't show that its peak could be seen. A small v is a vacancy.", "lab_check": "This method missed its lab check, whose mark was a mean miss of 25%. On 36 shifts of a host's atom with one or two known bonds changed, r²SCAN's mean miss was 0.63 eV, or 56% of the measured shifts' mean size (59% in HSE06 and 52% in PBEsol). Of the 34 that were measured at 0.3 eV or more, it gave 33 the right sign and 1 almost no shift, but it gave the smaller shift of Si–H in silicon the wrong sign. All are lines of O, C, Si, Ge or As, so no metal's line was checked, and none was measured at a lone defect in a bulk crystal. They are of the same bond at a surface, at an interface or in a film, where its strain, screening and charge differ. Our shift was too large in 13 of the 14 where our defect was charged (mostly O–H), and too small in 15 of the 22 where it was neutral. On 6 shifts between two forms of a guest, mostly in heavily doped or implanted samples, r²SCAN's mean miss was 2.55 eV (89%), with every sign right. Most of that miss is from two shifts in SiO₂ between forms of opposite charge, which it made about 2.5 times too large.", "known_error": "In our tests in r²SCAN, a cell about twice as large moved 35 shifts at 16 charged defects by a mean 0.02 eV (1.5% of their mean size) and at most 0.08, and 12 shifts at 6 neutral ones by a mean 0.04 eV (6%) and at most 0.15, at a deep defect in silicon. A cutoff of 600 eV with harder PAW files for the light elements moved 20 shifts by a mean 0.01 eV (0.7%). Like atoms' core levels in the perfect cells differ by up to 0.04 eV, and mostly by under 0.01, so a shift of under 0.1 eV means little. Searching 61 defects again, with three times the random moves, found a lower state at 7 of their 183 stable charges (4%).", "lines": [{"line": "O 1s", "atom": "O1", "which": "the defect's own O", "neighbours_in_r²SCAN": "3 Ga at 1.95 to 1.97 Å and 1 Cd at 2.28 Å", "Bader_charge_in_r²SCAN_e": -1.31, "against": "the line of O_N(+1) in the same crystal", "shift_eV": {"r²SCAN": -0.77, "HSE06": -0.78, "PBEsol": -0.74}, "agreement_between_methods": "The three methods agree on the sign. They span 0.04 eV, or 5% of their mean size.", "parts_in_r²SCAN_eV": {"initial_state": -0.86, "screening": 0.09}, "alignment_and_images_included_in_r²SCAN_eV": -0.34, "reference_sites_in_r²SCAN": [{"neighbours": "4 Ga at 2.03 to 2.04 Å", "Bader_charge_e": -1.32}]}, {"line": "Cd 3d", "atom": "Cd2", "which": "the defect's own Cd", "neighbours_in_r²SCAN": "3 N at 2.16 Å and 1 O at 2.28 Å", "Bader_charge_in_r²SCAN_e": 1.01, "against": "the line of Cd_Ga(-1) in the same crystal", "shift_eV": {"r²SCAN": 0.83, "HSE06": 0.85, "PBEsol": 0.78}, "agreement_between_methods": "The three methods agree on the sign. They span 0.07 eV, or 9% of their mean size.", "parts_in_r²SCAN_eV": {"initial_state": 0.75, "screening": 0.08}, "alignment_and_images_included_in_r²SCAN_eV": 0.33, "reference_sites_in_r²SCAN": [{"neighbours": "4 N at 2.18 Å", "Bader_charge_e": 0.98}]}, {"line": "N 1s", "atom": "N7", "which": "the N whose bonds the defect changes most, or one of several such, which is on or near a site of its own, 2.2 Å from the nearest part of the defect", "neighbours_in_r²SCAN": "3 Ga at 1.89 to 1.90 Å and 1 Cd at 2.16 Å", "Bader_charge_in_r²SCAN_e": -1.58, "against": "the line of N in the perfect crystal", "shift_eV": {"r²SCAN": -0.59, "HSE06": -0.59, "PBEsol": -0.54}, "agreement_between_methods": "The three methods agree on the sign. They span 0.05 eV, or 9% of their mean size.", "parts_in_r²SCAN_eV": {"initial_state": -0.55, "screening": -0.04}, "alignment_and_images_included_in_r²SCAN_eV": -0.01, "reference_sites_in_r²SCAN": [{"neighbours": "4 Ga at 1.95 Å", "Bader_charge_e": -1.61}]}], "structure_in_r²SCAN": {"shape": "One O lies on a 4-fold site of N, with 3 Ga at 1.95 to 1.97 Å and 1 Cd at 2.28 Å. One Cd lies on a 4-fold site of Ga, with 3 N at 2.16 Å and 1 O at 2.28 Å. Those two atoms are 2.28 Å apart.", "largest_force_eV_per_Å": 0.03, "triplet_above_the_closed_shell_at_this_structure_and_k_point_eV": 3.04, "nearest_and_most_shifted_atoms": {"columns": "atom, x, y and z (Å from the defect's middle), Bader charge (e), and initial-state shift (eV; Cd 3d, Ga 2p, N 1s and O 1s) from its own site in the perfect crystal, or for one of the defect's own atoms from its reference", "rows": ["O1 -0.932 -0.537 -0.378 -1.31 -0.86", "Cd2 0.932 0.537 0.378 +1.01 +0.75", "Ga3 -0.737 -2.331 0.366 +1.66 +0.38", "Ga4 -2.390 0.527 0.368 +1.66 +0.38", "Ga5 -0.730 -0.422 -2.330 +1.66 +0.38", "N6 0.872 2.560 -0.363 -1.58 -0.55", "N7 2.655 -0.527 -0.363 -1.58 -0.55", "N8 0.872 0.500 2.534 -1.58 -0.47", "N9 -3.924 -0.421 -0.289 -1.61 +0.11", "N10 -2.324 -3.189 -0.288 -1.61 +0.11", "N11 -2.315 0.511 -2.879 -1.62 +0.15", "N12 -0.713 -2.262 -2.878 -1.62 +0.14", "Ga13 2.478 3.293 0.350 +1.62 -0.18", "Ga14 4.098 0.491 0.349 +1.62 -0.18", "N15 -2.300 0.497 2.297 -1.61 +0.18", "N16 -0.718 -2.240 2.295 -1.61 +0.18", "N17 0.881 0.507 -2.844 -1.61 +0.20"]}, "references": {"Cd_Ga(-1)": "One Cd lies on a 4-fold site of Ga, with 4 N at 2.18 Å.", "O_N(+1)": "One O lies on a 4-fold site of N, with 4 Ga at 2.03 to 2.04 Å."}, "primitive_cell_Å": ["3.1839 0.0000 0.0000", "-1.5920 2.7574 0.0000", "0.0000 0.0000 5.1846"], "supercell_matrix": [[3, -1, 1], [-2, -3, 2], [1, -2, -2]], "nearest_image_Å": 12.6}, "run_times": ["r²SCAN relaxation in VASP, with core levels and a triplet's single point, 3 runs (156 atoms): 1,274 to 1,813 s each on 16 vCPUs (AMD EPYC, Intel Xeon).", "r²SCAN relaxation of the perfect cell in VASP, with core levels (156 atoms): 701 s on 16 vCPUs (AMD EPYC).", "r²SCAN single point in VASP, and its Bader charges in critic2, 4 runs (156 atoms): 596 to 937 s each on 16 vCPUs (AMD EPYC, Intel Xeon).", "r²SCAN single points without a core hole and with each, in VASP, from a semilocal warm-up, 4 runs (156 atoms): 727 to 1,630 s each on 16 vCPUs (AMD EPYC, Intel Xeon).", "HSE06 single point without a core hole, in VASP, from a semilocal warm-up, 4 runs (156 atoms): 2,176 to 3,015 s each on 16 vCPUs (AMD EPYC).", "HSE06 single point with a core hole, in VASP, from a semilocal warm-up, 6 runs (156 atoms): 1,786 to 3,737 s each on 16 vCPUs (AMD EPYC, Intel Xeon).", "PBEsol single points without a core hole and with each, in VASP, from a semilocal warm-up, 4 runs (156 atoms): 472 to 1,511 s each on 16 vCPUs (AMD EPYC, Intel Xeon).", "PBEsol single point without a core hole, in VASP, from a semilocal warm-up (156 atoms): 181 s on 16 vCPUs (Intel Xeon)."]}